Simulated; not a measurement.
{"what": "The passage of one Ru atom through monolayer h-BN with a divacancy.", "series": ["Metals through monolayer h-BN with a divacancy (the metal changes)", "Ru through openings in monolayer h-BN (the opening changes)", "Ru through sheets with a divacancy (the sheet changes)"], "method": "Plane-wave PAW DFT in our DFT code, with a smooth cutoff about 510 eV, Gaussian smearing of 0.01 eV, a dipole correction and a search for lower electronic states at each minimum and top. Structures, and every value that names no other method, are from r²SCAN+rVV10 on Γ alone, at its own lattice constant. The values of HSE06+rVV10, rev-vdW-DF2, RPBE are single points at those structures, and not their own minima or saddles. HSE06's rVV10 has our DFT code's own fitted damping. RPBE has no dispersion. The periodic cell is neutral, with one guest, and the sheet free-standing, with no substrate, metal film or field. Energies are static, with no zero-point or thermal terms, and with collinear spin and no spin–orbit coupling.", "search": "The learned potential PET-MAD-S 1.6 proposed the structures: it dropped the atom on up to ten spots of each face (or of one, where they're alike) and put it at 16 random places in the sheet, all within 2.5 Å of the defect's middle, and relaxed 1 way through, of which 1 had its minima relaxed in DFT. The minima and tops given here were then relaxed in r²SCAN+rVV10, with every atom free and the cell fixed, the tops by a climbing elastic band. The atom was also dropped into the widest channel in r²SCAN+rVV10 itself. The path is the lowest over all those hops, which may be joined through copies by symmetry. Hops that looked far lower than the highest weren't climbed. No path was tried on which the atom stays behind in place of one of the sheet's, so a lower route may exist.", "lab_check": "The barriers are unchecked, as we found no measured one for a metal's passage through a known opening. Against related measurements, mostly on supported sheets or bulk crystals, r²SCAN+rVV10 missed two of our marks. Taking a top under the free atom's energy plus 0.3 eV as passable, it gave 4 of 5 reported outcomes (3 of them inferred with DFT's help), but not the only one that was blocked, Au at bilayer silica. For K on graphene it gave a binding 46% (0.46 eV) stronger, and a height just over 7% lower, than those on graphite, against marks of 25% and 7%. It met our marks on 6 bond lengths in graphene's holes (1.2% off on average; 4 are EXAFS fits of N-doped carbon powders) and on adatoms' sites and magnetism (5 of 6 right, but not Co's site).", "known_errors": "The search can miss a lower path or minimum. A second one, with other random starts and twice the effort, moved 5 of 58 random cases' barriers by over 0.1 eV: one down by 0.4 eV (53%), and four up by 8 to 14%. Another learned potential led DFT to a barrier over 0.1 eV lower in 2 of 27 (by 4 to 5%), and to such a deeper minimum in 1 of 28 (by 7% of its binding). Cells about twice as large moved 10 barriers by 0.05 eV on average (1.5% of their mean, but 45% of the smallest), and their binding energies by up to 7%, though the cases that depend most on the k-mesh weren't among them. In 4 cases VASP, on the same structures, differed by up to 0.02 eV in the barrier (at most 8%) and up to 0.13 eV in the binding energy (29% of that one).", "definitions": "A minimum counts if the guest has pulled none of the sheet's atoms from its place and lies within 3.3 Å of the defect's axis, or else only where no other was found. A landing is the lowest such one that an atom dropped from that side relaxed into, which can lie within the sheet, or at which the proposed paths stopped at over 0.5 Å from the middle on that side, if the way from there has the same top. A barrier is the path's top over that landing, so it leaves out the energy to get away again afterwards. The binding energy is the free atom's and the empty sheet's, less that of the deepest minimum that counts, which needn't lie on the path. A height is over the sheet's middle plane, as that lies about the atom. The solid metal is hcp Ru.", "doubts": ["Some of these results are doubtful; see the notes after them."], "empty_sheet": {"cell": "B35N35", "unstrained_lattice_constant_A": 2.499, "faces_are_alike": true, "widest_straight_channel_radius_to_the_nuclei_A": 1.9, "buckling_A": 0.02, "cell_moment_muB": {"r²SCAN+rVV10": 0.0, "HSE06+rVV10": 0.0, "rev-vdW-DF2": 0.0, "RPBE": 0.0}, "highest_filled_and_lowest_empty_level_from_the_upper_vacuum_eV": {"r²SCAN+rVV10": [-6.04, -4.43], "HSE06+rVV10": [-6.59, -4.02]}, "about": "This is the lowest form that was found from starts near the plain cut. One whose atoms have hopped to other sites could be lower.", "largest_move_as_the_opening_relaxed_A": 0.24}, "free_atom_moment_muB": {"r²SCAN+rVV10": 4.0, "HSE06+rVV10": 4.0, "rev-vdW-DF2": 4.0, "RPBE": 4.0}, "outcome": "In r²SCAN+rVV10 the cell's moment is 0 μB at the upper landing and 2 at the top, so the barrier assumes that the spin changes freely on the way. In r²SCAN+rVV10 the opening holds the atom 7.4 eV more tightly than the perfect sheet does, so getting away costs more than passing.", "energies": {"barrier_from_above_eV": {"r²SCAN+rVV10": 0.98, "HSE06+rVV10": 0.96, "rev-vdW-DF2": 1.21, "RPBE": 1.17}, "binding_energy_eV": {"r²SCAN+rVV10": 8.28, "HSE06+rVV10": 8.15, "rev-vdW-DF2": 8.69, "RPBE": 7.56}, "top_over_the_free_atom_eV": {"r²SCAN+rVV10": -7.31, "HSE06+rVV10": -7.19, "rev-vdW-DF2": -7.48, "RPBE": -6.39}, "deepest_minimum_over_the_solid_metal_eV": {"r²SCAN+rVV10": -1.61}, "top_over_the_solid_metal_eV": {"r²SCAN+rVV10": -0.63}, "deepest_minimum_over_an_adatom_on_the_perfect_sheet_eV": {"r²SCAN+rVV10": -7.39, "HSE06+rVV10": -7.34, "rev-vdW-DF2": -7.54, "RPBE": -7.22}, "top_over_an_adatom_on_the_perfect_sheet_eV": {"r²SCAN+rVV10": -6.42, "HSE06+rVV10": -6.39, "rev-vdW-DF2": -6.33, "RPBE": -6.05}}, "agreement": {"barrier_from_above": "The 4 functionals span 0.25 eV (26% of r²SCAN+rVV10's value), and agree on the sign.", "binding_energy": "The 4 functionals span 1.13 eV (14% of r²SCAN+rVV10's value), and agree on the sign.", "top_over_the_free_atom": "The 4 functionals span 1.09 eV (15% of r²SCAN+rVV10's value), and agree on the sign."}, "rates": {"about": "log₁₀ of the passages a second of an atom at the upper landing, by Arrhenius's law with an assumed, and not calculated, attempt frequency of 10¹³ per second. It leaves out getting away on the far side, and the atom's leaving by easier ways.", "at_100_C": {"r²SCAN+rVV10": -0.2, "HSE06+rVV10": 0.0, "rev-vdW-DF2": -3.3, "RPBE": -2.8, "spread_in_decades": 3.4}, "at_400_C": {"r²SCAN+rVV10": 5.7, "HSE06+rVV10": 5.8, "rev-vdW-DF2": 3.9, "RPBE": 4.2, "spread_in_decades": 1.9}}, "landing_from_above": {"height_A": 0.89, "nearest_neighbours_A": {"N": [1.98, 1.98], "B": [2.15, 2.15]}, "guest_hirshfeld_moment_muB": 0.01, "guest_bader_charge_e": 0.49, "largest_move_of_a_sheet_atom_A": 0.32, "cell_moment_muB": {"r²SCAN+rVV10": 0.0, "HSE06+rVV10": 0.0, "rev-vdW-DF2": 0.0, "RPBE": 0.0}, "highest_filled_and_lowest_empty_level_from_the_upper_vacuum_eV": {"r²SCAN+rVV10": [-4.72, -3.38], "HSE06+rVV10": [-5.59, -3.01]}}, "top_of_the_path": {"height_A": 0.31, "nearest_neighbours_A": {"N": [1.91, 1.98, 2.29], "B": [1.93, 2.25, 2.37]}, "guest_hirshfeld_moment_muB": 1.54, "guest_bader_charge_e": 0.66, "largest_move_of_a_sheet_atom_A": 0.87, "cell_moment_muB": {"r²SCAN+rVV10": 2.0, "HSE06+rVV10": 2.0, "rev-vdW-DF2": 2.0, "RPBE": 2.0}, "highest_filled_and_lowest_empty_level_from_the_upper_vacuum_eV": {"r²SCAN+rVV10": [-5.11, -4.14], "HSE06+rVV10": [-5.75, -3.67]}, "energy_of_bending_the_sheet_alone_eV": 1.39}, "path": {"about": "From above to below, in r²SCAN+rVV10. Energies count from the landing from above, and the images' include the smearing's entropy.", "steps": [{"minimum_eV": 0.0, "height_A": 0.89, "nearest_neighbours_A": {"N": [1.98, 1.98], "B": [2.15, 2.15]}}, {"hop": "climbed", "top_eV": 0.98, "images_height_A": [0.89, 0.31, -0.59, -0.71, -0.89], "images_eV": [0.0, 1.71, 0.26, 0.03, 0.0], "images_cell_moment_muB": [0, 0, 0, 0, 0]}, {"minimum_eV": 0.0, "height_A": -0.89, "nearest_neighbours_A": {"N": [1.98, 1.98], "B": [2.15, 2.15]}}], "crosses_this_far_from_the_axis_A": 0.3}, "structures": {"about": "Cartesian positions in Å, from r²SCAN+rVV10, of the guest and of 24 of the sheet's atoms about its way.", "cell": [[14.996, 0.0, 0.0], [-7.498, 12.987, 0.0], [0.0, 0.0, 14.0]], "empty": ["B -1.95 2.53 0.00", "N -0.71 1.88 0.00", "N -1.90 3.98 0.00", "B 1.90 -3.95 0.00", "B 0.79 -1.63 0.00", "N 1.93 -2.51 0.00", "B 1.81 0.13 0.00", "N 3.14 -0.41 0.00", "B 0.60 2.41 0.00", "N 1.81 1.63 0.00", "B -0.63 4.66 0.00", "N 0.61 3.90 0.00", "B 3.19 -1.84 0.00", "B 4.37 0.33 0.00", "B 3.07 2.43 0.00", "N 4.35 1.77 0.00", "N -4.39 -0.34 0.00", "N -3.07 -2.48 0.00", "B -3.17 0.42 0.00", "N -1.98 -0.32 -0.01", "N -3.20 1.85 0.00", "B -0.57 -3.87 0.00", "B -1.79 -1.72 0.00", "N -0.51 -2.38 0.00"], "landing_from_above": ["Ru -0.12 0.07 1.01", "B -1.82 2.49 0.13", "N -0.54 1.85 0.26", "N -1.85 3.96 0.03", "B 1.85 -3.95 0.01", "B 0.56 -1.78 0.17", "N 1.82 -2.49 0.06", "B 1.82 0.41 0.17", "N 3.07 -0.34 0.06", "B 0.65 2.58 0.10", "N 1.90 1.84 0.08", "B -0.62 4.70 -0.02", "N 0.64 4.01 -0.02", "B 3.09 -1.78 0.05", "B 4.35 0.37 0.01", "B 3.15 2.55 0.00", "N 4.38 1.81 -0.01", "N -4.35 -0.37 0.03", "N -3.15 -2.56 -0.02", "B -3.07 0.33 0.13", "N -1.87 -0.45 0.26", "N -3.09 1.78 0.13", "B -0.63 -4.00 0.00", "B -1.91 -1.86 0.10", "N -0.65 -2.57 0.08"], "top_of_the_path": ["Ru 0.01 0.33 0.53", "B -1.93 2.63 0.42", "N -0.69 2.08 0.84", "N -1.90 4.03 0.11", "B 1.86 -3.97 -0.19", "B 0.62 -1.77 -0.01", "N 1.86 -2.52 -0.13", "B 1.90 0.22 0.17", "N 3.15 -0.40 -0.03", "B 0.57 2.64 0.47", "N 1.80 1.75 0.38", "B -0.64 4.73 0.06", "N 0.62 4.02 0.15", "B 3.13 -1.84 -0.12", "B 4.39 0.34 0.02", "B 3.08 2.48 0.20", "N 4.34 1.78 0.10", "N -4.32 -0.35 0.11", "N -3.11 -2.54 -0.02", "B -3.05 0.36 0.22", "N -1.80 -0.41 0.20", "N -3.12 1.82 0.27", "B -0.62 -3.99 -0.15", "B -1.85 -1.84 0.02", "N -0.61 -2.56 -0.09"]}, "notes_on_the_results": {"doubts": ["At the top an electronic state lies 0.74 eV under the one that the band followed. Its energy is given, though the structure isn't that state's own saddle."]}, "run_times": ["relaxation with r²SCAN+rVV10 in our DFT code (2 atoms): 4 s on 8 vCPUs (AMD EPYC).", "starting structures, relaxed by the learned potential PET-MAD-S 1.6 (70 atoms): 67 s on 4 vCPUs (AMD EPYC).", "r²SCAN+rVV10 relaxations in our DFT code, with searches for lower electronic states, 22 runs (70 to 71 atoms): 45 to 461 s each on 16 vCPUs (AMD EPYC).", "a search for resting places and paths, by the learned potential PET-MAD-S 1.6 (71 atoms): 156 s on 8 vCPUs (Intel Xeon).", "r²SCAN+rVV10 climbing elastic band in our DFT code, with a search for lower electronic states at its top, 4 runs (71 atoms): 316 to 3,187 s each on 16 vCPUs (AMD EPYC).", "single points in our DFT code, with searches for lower electronic states, by r²SCAN+rVV10, rev-vdW-DF2, RPBE, 4 runs (1 to 71 atoms): 44 to 172 s each on 16 vCPUs (AMD EPYC).", "HSE06+rVV10 single point in our DFT code, started from r²SCAN+rVV10's, with searches for lower electronic states, 4 runs (1 to 71 atoms): 16 to 39 s each on one H200.", "single points in our DFT code, with searches for lower electronic states, by r²SCAN+rVV10 (70 atoms): 32 s on 16 vCPUs (AMD EPYC).", "r²SCAN+rVV10 relaxation of the solid metal in our DFT code (2 atoms): 12 s on 8 vCPUs (AMD EPYC)."]}